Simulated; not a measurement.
{"formula": "Pb2(C2O4)Cl2", "space_group": "C2/m", "property": "refractive index and optical absorption", "method": {"name": "r²SCAN by independent particles, moved to HSE06's gap, without excitons, local fields, phonons or spin–orbit coupling", "program": "dft", "known_error": "In our tests on 54 crystals with direct gaps over 1.2 eV, it missed the refractive index measured below the gap by 3% on average, while Abbe numbers were about a quarter too high, and absorption near the edge was often only half the measured."}, "notes": ["Local fields, which are strong in a molecule or a molecular ion, would lower the index most along its bonds, and can halve the birefringence, though they hardly changed a carbonate's. If p, d or f levels of Pb form a band edge, spin–orbit coupling mixes them, which can brighten a weak or forbidden transition, though not one that parity forbids, and can shrink the spread between polarisations.", "The onsets share the error of HSE06's gap. In our tests on ten halides of Tl or Pb, HSE06 without spin–orbit coupling missed the measured gap by 0.3 eV on average, either way.", "In our tests on five halides of Tl or Pb, HSE06's gap with the coupling was 0.4 to 1.0 eV narrower than the measured one.", "Coordinates of k are in the reciprocal axes of the conventional cell.", "The remaining notes are on the crystal's structure and ground state.", "The gap in r²SCAN is typically 20 to 30% too narrow, by our tests."], "caution": "Some of these results are doubtful; see the notes after them.", "values": {"refractive_index_at_long_wavelengths": 2.03, "electronic_permittivity": 4.12, "refractive_index_at_589_nm": 2.09, "refractive_index_at_589_nm_by_polarisation": {"at 27° from a": 2.0, "along b": 2.09, "at 21° from c": 2.17}, "birefringence_at_long_wavelengths": 0.154, "birefringence_at_589_nm": 0.162, "abbe_number": 25, "onset_of_direct_absorption_at_1_per_μm_eV": 4.37, "onset_above_band_gap_eV": 0.09, "onset_of_direct_absorption_at_10_per_μm_eV": 4.51, "direct_absorption_at_589_nm_per_μm": 0, "efficiency_of_an_ideal_solar_cell_0.5_μm_thick_by_direct_absorption_percent": 0.0}, "structure": {"cell": {"a": 5.933, "b": 5.902, "c": 9.474, "beta": 95.64}, "sites": [["Pb", "4i", 0.2332, 0, 0.2758], ["C", "4g", 0, 0.3686, 0], ["O", "8j", 0.057, 0.2708, 0.8914], ["Cl", "4i", 0.2718, 0, 0.6164]], "relaxed_in": "r²SCAN", "starting_structure": "a calculated one from the Materials Project"}, "ground_state": {"method": "r²SCAN", "program": "dft", "energy_above_hull_meV_per_atom": 49, "magnetic_order": "none"}, "notes_on_the_results": {"notes": ["Every transition is moved up by 0.89 eV, which makes the least direct gap 4.37 eV, as in HSE06. The band gap in HSE06 is 4.29 eV, and without phonons nothing is absorbed between the two.", "The transition across r²SCAN's least direct gap, at a point near k = (0.47, 0.43, 0.33), is weak: its Kane energy 2|p|²/m is 0.69 eV, as a mean over polarisations. The first transition at that point whose mean Kane energy is 1 eV or more lies 1.20 eV higher.", "Some polarisation reaches 1 per μm at 4.37 eV, and at 4.53 eV all of them do, a spread of 0.15 eV. The first polarisation lies along b and the last at 28° from a, 90° apart.", "Up to 11 eV, the mean ε₂, smoothed, has peaks of 1.2 at 4.6 eV and 8.2 at 6.8 eV.", "Spin–orbit coupling, which is left out, narrows the least direct gap by 0.27 eV, and may move the onsets by as much."]}, "run_times": {"this_property": ["HSE06 single point with band energies (10 atoms, 36 k-points, bands at 7 k-points): 13 s on 16 vCPUs (AMD EPYC).", "r²SCAN single point with independent-particle optics, 2 runs (10 atoms, 100 k-points): 11 s (1 k-point for the optics, 18 empty bands) and 3.6 min (35 empty bands) on 4 vCPUs (AMD EPYC).", "Together these used 19 vCPU-minutes."]}}